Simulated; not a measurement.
{"formula": "TaOI2", "space_group": "C2/m", "property": "one free layer's structure and bands, and the energy to peel it off the crystal", "method": {"name": "r²SCAN+rVV10, with HSE06 for the gap that is marked so", "program": "dft", "known_error": "In our tests its exfoliation energies lay within the wide scatter of measurements for three crystals and 35% under the one measurement for a fourth, the gaps of 11 monolayers were on average a fifth narrower than tunnelling spectra give on a substrate (which itself narrows them), and the ionisation energies of three dichalcogenides were within 0.15 eV of the usual values on a substrate, so that with the narrow gaps their affinities came out 0.4 to 0.6 eV too large, while wide-gap BN's ionisation energy was 1.5 eV too small. Those tests were all without HSE06."}, "notes": ["X lies along the layer's a, and Y along its b.", "The layer's other figures leave out spin–orbit coupling.", "The shortest contact between the crystal's layers is I–I.", "The layer was relaxed with about 14 Å of vacuum between its images, keeping its symmetry, and wasn't tested for distortions or unstable vibrations. Its cell is converged to about 0.3% by its stress, with any steps made between relaxations in fixed cells.", "The space group and the ground state are the bulk crystal's, as are the sizes of the errors in the later notes, though their warnings about the method hold for the layer too.", "The remaining notes are on the crystal's structure and ground state.", "The gap of a halide in r²SCAN+rVV10 is typically 25 to 35% too narrow, by our tests."], "caution": "Some of these results are doubtful; see the notes after them.", "structure": {"free_layer": {"layer_group_in_its_standard_setting": "pmmm", "cell": {"a": 3.865, "b": 7.445, "gamma": 90.0}, "columns": ["element", "x", "y", "height_Å"], "atoms": [["Ta", 0.0, 0.2055, 0.0], ["Ta", 0.0, 0.7945, 0.0], ["O", 0.5, 0.2123, 0.0], ["O", 0.5, 0.7877, 0.0], ["I", 0.0, 0.0, -2.313], ["I", 0.0, 0.5, -1.876], ["I", 0.0, 0.5, 1.876], ["I", 0.0, 0.0, 2.313]], "relaxed_in": "r²SCAN+rVV10"}, "bulk_crystal": {"cell": {"a": 15.443, "b": 3.864, "c": 7.461, "beta": 105.29}, "sites": [["Ta", "4i", 0.0004, 0, 0.2945], ["O", "4i", 0.5007, 0, 0.2874], ["I", "4i", 0.1263, 0, 0.0679], ["I", "4i", 0.1547, 0, 0.5863]], "relaxed_in": "r²SCAN+rVV10", "starting_structure": "a measured one from the Crystallography Open Database"}}, "values": {"exfoliation_energy_meV_per_Å2": 16.2, "exfoliation_energy_meV_per_atom": 58, "layer_band_gap_eV": 1.24, "layer_gap_is_direct": false, "layer_least_direct_gap_eV": 1.38, "layer_valence_top_at": "X", "layer_conduction_bottom_at": "Y", "layer_band_gap_hse06_eV": 1.83, "layer_band_gap_with_spin_orbit_eV": 1.2, "layer_ionisation_energy_eV": 5.29, "layer_electron_affinity_eV": 4.05, "layer_magnetic_order": "none", "layer_thickness_between_outermost_nuclei_Å": 4.63, "layer_strain_when_freed_percent": {"least": -0.2, "greatest": 0.0}, "layer_spacing_in_the_crystal_Å": 7.45, "shortest_contact_between_layers_Å": 4.01}, "ground_state": {"method": "r²SCAN+rVV10", "program": "dft", "energy_above_hull_meV_per_atom": 0, "magnetic_order": "none"}, "notes_on_the_results": {"notes": ["Where the edges lie is less sure than the gap, since other valleys may come close.", "In HSE06, by the DFT code, at the same positions and without spin–orbit coupling, the layer's gap is 1.83 eV, indirect by 0.17 eV. The crystal's gap in HSE06 is 1.68 eV.", "In the DFT code's r²SCAN+rVV10, the layer's gap is 1.20 eV with spin–orbit coupling and 1.24 eV without."]}, "run_times": {"this_property": ["r²SCAN+rVV10 single point, 6 runs (8 atoms): from 9 s to 14 s (both of those: 72 k-points) on 4 vCPUs (AMD EPYC), summing to 68 s.", "r²SCAN+rVV10 relaxation in a fixed cell, 4 runs (8 atoms, 18 k-points, cell with vacuum): from 13 s to 19 s (both of those: 5 steps) on 4 vCPUs (AMD EPYC), summing to 64 s.", "r²SCAN+rVV10 single point with band energies, 4 runs (8 atoms, 18 k-points, cell with vacuum): from 10 s (bands at 45 k-points) to 13 s (bands at 57 k-points) on 16 vCPUs (AMD EPYC), summing to 46 s.", "HSE06 single point with band energies (8 atoms, 30 k-points, bands at 6 k-points): 21 s on 32 vCPUs (AMD EPYC).", "HSE06 single point with band energies (8 atoms, 80 k-points, bands at 4 k-points): 31 s on 16 vCPUs (AMD EPYC).", "r²SCAN+rVV10+SOC single point with band energies (8 atoms, 16 k-points, bands at 13 k-points, cell with vacuum): 21 s on 16 vCPUs (AMD EPYC).", "Together these used 46 vCPU-minutes."]}}